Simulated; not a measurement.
{"formula": "BaCa2Ag2", "space_group": "I4/mmm", "property": "orbital make-up of the electronic states", "method": {"name": "r²SCAN, with Löwdin's projections of the states", "program": "our DFT code", "known_error": "In our tests on 61 crystals, our DFT code and VASP agreed within 0.05 eV on a centre and 1 point on a share nine times in ten, but another choice of orbitals often changes a share by 10 to 60% of itself, and typically moves a centre by 0.1 eV, or by 0.3 for an early metal's d and 0.7 for a metal's p."}, "notes": ["Our DFT code projects the states on free atoms' orbitals, made orthogonal by Löwdin's method, and our own script averages over energy, so counts and shares are approximate.", "A shell's centre is the mean energy of the middle 80% of its filled states, over all its element's atoms, and its marks are the means around their 10% and 90% points. Its count includes its share of the bonds, so a formally empty shell has one too.", "Energies are from the Fermi level, and states are counted down to −12 eV, or −17 for Ba 5p. A shell may have gaps between its marks, so its centre is a mean and needn't be a level. Weight in a distant band can pull a mark far out, and the centre too.", "Densities of states are of both spins, and are converged to about 5%, except beside narrow peaks and in dips. Those at the Fermi level are averaged over about 0.1 eV, so beside a steep edge they take in its tail.", "The rest of the states lies in shells that aren't named, such as most elements' outer s, or in no orbital, as between the atoms. Most metals' empty p shells aren't projected on, so their neighbours' counts and shares take in part of that weight.", "The empty d shells of Ba and Ca are projected on for the shares, and not for the counts.", "The d shells of Ba and Ca are wide enough to take in part of the neighbours' states, so their weight at the Fermi level can be too high.", "These states are calculated without spin–orbit coupling, which would split Ba 5p."], "structure": {"cell": {"a": 4.952, "c": 13.681}, "sites": [["Ba", "2a", 0, 0, 0], ["Ca", "4d", 0, 0.5, 0.25], ["Ag", "4e", 0, 0, 0.3962]], "relaxed_in": "r²SCAN", "starting_structure": "a calculated one from the Open Quantum Materials Database"}, "values": {"filled_shells": {"Ba 5p": {"electrons_per_atom": 6.0, "centre_eV": -14.51, "lower_mark_eV": -14.6, "upper_mark_eV": -14.5}, "Ag 4d": {"electrons_per_atom": 9.9, "centre_eV": -5.0, "lower_mark_eV": -5.4, "upper_mark_eV": -4.6}}, "states_at_the_fermi_level_per_eV_per_atom": 0.5, "mean_states_per_eV_per_atom_in_ranges_from_the_fermi_level": {"−1.5 to 0 eV": 0.5, "−0.3 to 0 eV": 0.49, "0 to 0.3 eV": 0.78, "0 to 1.5 eV": 1.05}, "shares_at_the_fermi_level_percent": {"Ca 3d": 35, "Ba 5d": 25, "Ag 4d": 2, "the rest": 38}, "states_at_the_fermi_level_per_eV_per_atom_of_its_element": {"Ba 5d": 0.63, "Ca 3d": 0.43, "Ag 4d": 0.023}}, "ground_state": {"method": "r²SCAN", "program": "our DFT code", "energy_above_hull_meV_per_atom": null, "magnetic_order": "antiferromagnetic"}, "notes_on_the_results": {"notes": ["Within 1.5 eV of the Fermi level the density of states, per eV and atom and averaged over about 0.1 eV, is highest (1.56) at +0.65 eV. It stays above half of that from +0.18 to +1.03 eV. Within 1.5 eV of the Fermi level it is lowest (0.29) at the lower end of that range.", "The remaining notes are on the crystal's structure and ground state.", "The spin density's absolute value adds up to 0.72 μB per formula unit, and the moments within atomic spheres, without their signs, to 0.09. Before it's relaxed, this state lies 3.2 meV per atom below the one without spin, and 2.5 on a finer k-mesh. Another pattern of the spins is too close in energy to rank, so the pattern is in doubt, and with it the bands near the Fermi level. DFT often gives a metal weak moments that the real one lacks, so this one's may not be real.", "The energy above the hull has no value, since the competing phases weren't searched for spins that no one atom holds, which could lower them too. The crystal's state without spin lies at least 67 meV per atom above the hull, by our list of measured and predicted phases in the same method, and perhaps much more."]}, "run_times": {"this_property": ["Our DFT code, r²SCAN single point with density of states, 2 runs (10 atoms, 147 k-points, 845-point k-mesh for the density of states, spin-polarised): 99 s to 1.7 min each on 4 vCPUs (Intel Xeon).", "Our DFT code, r²SCAN single point with density of states, 2 runs (10 atoms, 147 k-points, 845-point k-mesh for the density of states, spin-polarised): 80 s to 1.9 min each on 16 vCPUs (Intel Xeon).", "Together these used 65 vCPU-minutes.", "Of these, the runs added for the analysis of the shells (methods run: r²SCAN) used 37 vCPU-minutes.", "Of these, the runs added for the analysis of the Fermi level (methods run: r²SCAN) used 28 vCPU-minutes.", "A calculation may also rest on runs that weren't added for it."]}}